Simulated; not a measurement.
{"reaction": "AlH2(SiMe3) → AlH + SiHMe3", "what": "Reductive elimination of H–SiMe3 from dihydrido(trimethylsilyl)aluminium, in the gas", "ligands": {"SiMe3": "trimethylsilyl"}, "about": "Each species is calculated as one uncharged molecule in vacuum, in its lowest form found, whatever its form in a real solid, liquid or vapour. Molecules are chosen to fill series, and some have never been made.", "series": ["Reductive elimination of H–SiMe3 from MH2(SiMe3), in the gas", "Reductive elimination of H–X from AlH2X, in the gas"], "method": {"program": "The DFT code, in Gaussian basis sets, with all electrons and scalar relativity (X2C).", "structures": "Shapes, conformers and spins were searched with the learned potential OrbMol-v2. The lowest few of each spin were then relaxed in PBE0-D3(BJ), which also gave the harmonic vibrations. That used x2c-TZVPPall on C and H, and the energies' basis on other atoms.", "energies": "Single points on those structures, each with a search for lower electronic states, in x2c-TZVPPall (quadruple zeta from K on) with added diffuse functions, and with no counterpoise correction. Open shells are unrestricted, and so is a singlet where that lowers it. Each species has the spin that is lowest in ωB97M-V, which is the main method. ωB97M(2) is a double hybrid.", "CCSD(T)": "On restricted Hartree–Fock orbitals, in x2c-TZVPPall, plus MP2's change on going to x2c-QZVPPall with added diffuse functions. Hf to Hg instead have cc-pwCVTZ-PP and cc-pwCVQZ-PP, with core potentials. The valence is correlated, with any shells just under it, and the rest is frozen. It isn't extrapolated to a complete basis.", "thermal_terms": "An ideal gas at 1 bar, of rigid rotors with PBE0-D3(BJ)'s unscaled harmonic vibrations. The entropy of modes under about 100 cm⁻¹ is damped by Grimme's formula. Only one conformer counts, so entropies and free energies of floppy molecules are rough. All the methods share these terms, and the spin–orbit shift.", "charges_and_bond_orders": "Intrinsic charges and spin populations come from the DFT code's own form of intrinsic atomic orbitals, and bond orders are Wiberg–Mayer indices in similar orbitals.", "spin_orbit_coupling": "Only degenerate radicals' first-order lowering is counted, from their PBE0 orbitals, or for a free atom from the DFT code's built-in PBE atom."}, "check_against_measurements": "This reaction counts as unchecked, as the check had too few cases like it. On 16 measured enthalpies of reductive elimination (of H2, CH4, SiH4 or a halogen, mostly from groups 13 and 14), ωB97M-V is off by a mean of 11 kJ/mol (3.7%), and passes the marks that were set beforehand.", "check_of_the_search": "Of 139 random reactions that were searched again, with 2.5 times the effort and other random starts, 0 of 263 species and 2 of 32 saddles came out over 4 kJ/mol lower. The largest fall in a barrier was 41 kJ/mol (13%). The reaction enthalpies moved by a mean of 0.1 kJ/mol (0.04%). That leaves out 1 whose repeat hadn't ended.", "products_less_reactants": {"enthalpy_at_298_K_kJ_per_mol": {"ωB97M-V": 84.7, "PBE0-D3(BJ)": 109.4, "r²SCAN-D4": 116.0, "ωB97M(2)": 87.0, "CCSD(T)": 91.1}, "agreement": "The 5 values agree on its sign. They span 31 kJ/mol, or 37% of ωB97M-V's.", "its_parts_kJ_per_mol": {"ωB97M-V electronic energy": 87.6, "spin–orbit shift": 0.0, "PBE0-D3(BJ) zero-point energy": -3.6, "heating to 298 K": 0.6}, "PBE0-D3(BJ)_entropy_at_298_K_J_per_mol_K": 112, "ωB97M-V_Gibbs_energy_at_1_bar_kJ_per_mol": {"298 K": 51, "500 K": 28, "700 K": 4}, "D3(BJ)_dispersion's_part_of_PBE0's_value_kJ_per_mol": 7.1}, "barrier": {"path": "One step, in the reactant's spin, in which a hydrogen moves from the centre to the ligand, which leaves. No other mechanism was searched, and one may be faster.", "search": "It's the lowest found in 16 tries with the learned potential OrbMol-v2, refined in PBE0-D3(BJ). It was followed downhill to both sides in PBE0-D3(BJ) too.", "check_against_measurements": "This reaction counts as unchecked, as the check had too few cases like it. A check on 9 measured activation energies (of β-hydride elimination from alkyls of B, Al and Ga, and of the decay of SiH4, Si2H6 and GeH4) missed its marks, as only 5 gave a saddle in PBE0. With ωB97M-V added for such saddles, 9 of the same cases give one, and ωB97M-V is off by a mean of 10 kJ/mol (6.3%), and most on Si2H6, whose saddle lies under its products. Its changes between like molecules are 83% off, and too few are clear for a verdict.", "from_the_separate_reactants_to_the_saddle_without_tunnelling": {"enthalpy_at_298_K_kJ_per_mol": {"ωB97M-V": 155.2, "PBE0-D3(BJ)": 150.7, "r²SCAN-D4": 147.3, "ωB97M(2)": 161.7, "CCSD(T)": 159.1}, "agreement": "The 5 values agree on its sign. They span 14 kJ/mol, or 9% of ωB97M-V's.", "its_parts_kJ_per_mol": {"ωB97M-V electronic energy": 159.6, "spin–orbit shift": 0.0, "PBE0-D3(BJ) zero-point energy": -2.1, "heating to 298 K": -2.3}, "PBE0-D3(BJ)_entropy_at_298_K_J_per_mol_K": -19, "ωB97M-V_Gibbs_energy_at_1_bar_kJ_per_mol": {"298 K": 161, "500 K": 164, "700 K": 169}, "D3(BJ)_dispersion's_part_of_PBE0's_value_kJ_per_mol": -1.5}, "saddle_in_PBE0-D3(BJ)": {"imaginary_wavenumber_cm⁻¹": 415, "breaking": [{"bond": "Al–H", "length_Å": 1.758, "order": 0.64}, {"bond": "Al–Si", "length_Å": 2.469, "order": 0.76}], "forming": [{"bond": "Si–H", "length_Å": 1.861, "order": 0.29}], "moving_hydrogen's_intrinsic_charge_e": -0.16, "centre's_intrinsic_charge_e": 0.21, "atoms_Å": "Al 0.000 0.000 0.000; H -1.512 -0.394 0.325; H 0.379 -0.176 1.707; C 3.453 0.783 -0.006; Si 2.117 0.293 1.236; C 2.681 -1.324 2.005; C 1.991 1.709 2.461; H 4.411 0.924 0.508; H 3.190 1.714 -0.511; H 3.577 0.012 -0.767; H 3.742 -1.249 2.257; H 2.572 -2.158 1.309; H 2.118 -1.558 2.909; H 1.499 2.578 2.019; H 1.436 1.421 3.355; H 2.998 2.020 2.753"}}, "rates": {"method": "Transition-state theory for this one path, with no tunnelling or recrossing. It's capped where the step or its reverse would outrun the collisions of hard spheres 5 Å across. It's the forward rate alone, in the high-pressure limit, so a small molecule at a reactor's pressure can be far slower, and a surface far faster. The rates aren't checked against measurements, and an error of 10 kJ/mol changes one 8-fold at 300 °C. The methods share their entropies, whose error can be tenfold too, and isn't in the spread.", "200 °C": {"log10_of_the_rate_per_s": {"ωB97M-V": -5.1, "PBE0-D3(BJ)": -4.6, "r²SCAN-D4": -4.2, "ωB97M(2)": -5.8, "CCSD(T)": -5.5}, "spread_across_methods_in_powers_of_ten": 1.6, "in_ωB97M-V": {"set_by": "the saddle", "ΔH_kJ_per_mol": 154, "log10_of_the_prefactor_of_exp(−ΔH/RT)_per_s": 11.9}}, "300 °C": {"log10_of_the_rate_per_s": {"ωB97M-V": -2.0, "PBE0-D3(BJ)": -1.6, "r²SCAN-D4": -1.3, "ωB97M(2)": -2.6, "CCSD(T)": -2.4}, "spread_across_methods_in_powers_of_ten": 1.3, "in_ωB97M-V": {"set_by": "the saddle", "ΔH_kJ_per_mol": 153, "log10_of_the_prefactor_of_exp(−ΔH/RT)_per_s": 11.9}}, "400 °C": {"log10_of_the_rate_per_s": {"ωB97M-V": 0.1, "PBE0-D3(BJ)": 0.5, "r²SCAN-D4": 0.7, "ωB97M(2)": -0.4, "CCSD(T)": -0.2}, "spread_across_methods_in_powers_of_ten": 1.1, "in_ωB97M-V": {"set_by": "the saddle", "ΔH_kJ_per_mol": 152, "log10_of_the_prefactor_of_exp(−ΔH/RT)_per_s": 11.9}}}, "species": [{"species": "AlH2(SiMe3)", "name": "dihydrido(trimethylsilyl)aluminium", "formula": "C3H11AlSi", "spin": "singlet", "starts_relaxed": {"by the learned potential": 24, "by DFT, until clearly higher": 1}, "in_PBE0-D3(BJ)": {"bonds_to_the_centre": [{"ligand": "H", "count": 2, "distances_Å": {"Al–H": 1.595}, "bond_order": 0.93, "relaxed_force_constant_N_per_m": 200, "ligand's_intrinsic_charge_e": -0.22}, {"ligand": "SiMe3", "count": 1, "distances_Å": {"Al–Si": 2.469}, "bond_order": 0.93, "relaxed_force_constant_N_per_m": 124, "ligand's_intrinsic_charge_e": -0.06}], "angles_degrees": {"H–Al–H": [116], "H–Al–Si": [122]}, "centre's_charge_e": {"intrinsic": 0.5, "Bader": 2.08}, "dipole_moment_D": 1.16, "highest_filled_level_eV": -6.78, "orbital_gap_eV": 4.95, "zero_point_energy_kJ_per_mol": 324.9, "entropy_at_298_K_J_per_mol_K": 407, "strongest_harmonic_infrared_bands_[cm⁻¹,km/mol]": [[533, 137], [774, 443], [854, 87], [1267, 48], [1876, 491]], "atoms_Å": "Al 0.000 0.000 0.000; H -0.403 -0.472 -1.469; H -1.197 0.179 1.038; C 3.410 0.860 -0.824; Si 2.349 0.382 0.658; C 3.055 -1.205 1.398; C 2.480 1.741 1.957; H 4.454 0.985 -0.520; H 3.077 1.800 -1.269; H 3.376 0.093 -1.601; H 4.095 -1.044 1.697; H 3.038 -2.028 0.681; H 2.499 -1.519 2.284; H 2.128 2.700 1.572; H 1.890 1.501 2.844; H 3.520 1.868 2.269"}}, {"species": "AlH", "name": "aluminium monohydride", "formula": "HAl", "spin": "singlet", "spins_tried": ["singlet", "triplet"], "starts_relaxed": {"by the learned potential": 14, "by DFT, until clearly higher": 2}, "in_PBE0-D3(BJ)": {"bonds_to_the_centre": [{"ligand": "H", "count": 1, "distances_Å": {"Al–H": 1.665}, "bond_order": 0.94, "relaxed_force_constant_N_per_m": 153, "ligand's_intrinsic_charge_e": -0.26}], "centre's_charge_e": {"intrinsic": 0.26, "Bader": 0.78}, "dipole_moment_D": 0.12, "highest_filled_level_eV": -5.83, "orbital_gap_eV": 4.01, "zero_point_energy_kJ_per_mol": 9.8, "entropy_at_298_K_J_per_mol_K": 188, "strongest_harmonic_infrared_bands_[cm⁻¹,km/mol]": [[1635, 704]], "atoms_Å": "Al 0.000 0.000 0.000; H -1.273 0.524 0.938"}}, {"species": "SiHMe3", "name": "trimethylsilane", "formula": "C3H10Si", "smiles": "C[SiH](C)C", "spin": "singlet"}], "run_times": ["search over shapes, conformers and spins, with the learned potential OrbMol-v2, 3 runs (2 to 16 atoms): 13 to 67 s each on 4 vCPUs (AMD EPYC, Intel Xeon).", "PBE0-D3(BJ) relaxations and vibrations, in the DFT code (16 atoms): 67 s on 8 vCPUs (AMD EPYC).", "single points in four functionals, with PBE0's charges and bond orders, in the DFT code, 2 runs (16 atoms): 106 to 137 s each on 8 vCPUs (AMD EPYC).", "PBE0-D3(BJ) relaxations and vibrations, in the DFT code, 2 runs (2 to 14 atoms): 14 to 22 s each on 4 vCPUs (AMD EPYC).", "single points in four functionals, with PBE0's charges and bond orders, in the DFT code, 2 runs (2 to 14 atoms): 17 to 44 s each on 4 vCPUs (AMD EPYC).", "CCSD(T) in a triple-zeta basis, and MP2 in a quadruple-zeta one, in the DFT code, 3 runs (14 to 16 atoms): 29 to 61 s each on 16 vCPUs (AMD EPYC, Intel Xeon).", "CCSD(T) in a triple-zeta basis, and MP2 in a quadruple-zeta one, in the DFT code (2 atoms): 6 s on 4 vCPUs (AMD EPYC).", "search for the saddle point, with the learned potential OrbMol-v2 (16 atoms): 125 s on 4 vCPUs (AMD EPYC).", "PBE0-D3(BJ) saddle search and vibrations, in the DFT code (16 atoms): 186 s on 8 vCPUs (AMD EPYC)."]}